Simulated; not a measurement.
{"formula": "MgCd4S5", "space_group": "I-4", "property": "surface energy and band edges", "of": {"face": "(1 1 0)", "termination": "half a plane of S, with Cd at 0.66 Å, S at 1.36 Å and Cd at 1.96 Å beneath it as cut"}, "method": {"name": "r²SCAN+rVV10 on a slab, with HSE06 for the band edges that are marked so", "program": "dft", "known_error": "In our tests on ten faces, ionisation energies were on average 0.4 eV off in HSE06 and 0.8 in r²SCAN, and up to 1.1 and 1.7 too low (MgO), and seven faces' affinities 0.3 and 0.4 eV off on average, and up to 0.9 and 1.2; the surface energy is untested."}, "notes": ["The band edges are the crystal's own, and leave out the face's states in the gap.", "The cut leaves half of one plane on each side, and a face that ends in a whole plane can have very different values.", "The cut breaks 10.6 Cd–S (2.53 Å) bonds per nm², for the two new faces together.", "The slab is bare and stoichiometric. A learned potential (PET-OMat) chose its cut and starting positions, from which r²SCAN+rVV10 relaxed it, with its middle held. A reconstruction may have been missed.", "The remaining notes are on the crystal's structure and ground state.", "The gap in r²SCAN+rVV10 is typically 20 to 30% too narrow, by our tests."], "caution": "Some of these results are doubtful; see the notes after them.", "structure": {"cell": {"a": 9.181, "c": 5.81}, "sites": [["Mg", "2a", 0, 0, 0], ["Cd", "8g", 0.1005, 0.2981, 0.5008], ["S", "2c", 0, 0.5, 0.25], ["S", "8g", 0.0966, 0.8053, 0.7585]], "relaxed_in": "r²SCAN+rVV10", "starting_structure": "a calculated one, made by putting other elements into a structure from the Materials Project or the Crystallography Open Database and relaxing it with the learned potential PET-OMat", "slab": {"atoms": 60, "thickness_A": 19.5, "surface_cell": {"a": 5.81, "b": 12.98, "gamma": 90.0}}}, "values": {"surface_energy_J_per_m2": 0.92, "ionisation_energy_eV": 6.99, "electron_affinity_eV": 5.01, "ionisation_energy_hse06_eV": 7.37, "electron_affinity_hse06_eV": 4.79, "gap_at_face_eV": 0.72, "filled_surface_states_above_valence_top_eV": 1.26, "tensile_surface_stress_averaged_over_directions_N_per_m": 0.1, "outer_atoms_move_out_from_slab_middle_A": {"S": 0.09}}, "ground_state": {"method": "r²SCAN+rVV10", "program": "dft", "energy_above_hull_meV_per_atom": 14, "magnetic_order": "none"}, "notes_on_the_results": {"notes": ["Relaxing moves Cd atoms by up to 1.2 Å, so the values are of a face that has rearranged, and may no longer end as it was cut."]}, "run_times": {"this_property": ["The learned potential PET-OMat, first guess at the structure, which DFT may not use (10 atoms): 8 s on 4 vCPUs (AMD EPYC).", "The learned potential PET-OMat, screening and relaxations of candidate slabs, 4 runs (at most 128 atoms): from 34 s (1 face) to 3.4 min (15 faces) on 16 vCPUs, summing to 6.4 min.", "r²SCAN+rVV10 relaxation in a fixed cell (50 atoms, 3 k-points, cell with vacuum, 5 steps): 1.9 min on 4 vCPUs (Intel Xeon Platinum 8375C).", "r²SCAN+rVV10 relaxation in a fixed cell, 5 runs (cell with vacuum): from 24 s (50 atoms, 3 k-points, 5 steps) to 51 s (40 atoms, 6 k-points, 7 steps) on 16 vCPUs (AMD EPYC), summing to 3.1 min.", "r²SCAN+rVV10 single point, 5 runs: from 7 s (10 atoms, 48 k-points) to 2.1 min (50 atoms, 4 k-points, cell with vacuum) on 4 vCPUs, summing to 3.5 min.", "r²SCAN+rVV10 single point, 15 runs: from 13 s (50 atoms, 3 k-points, cell with vacuum) to 3.7 min (50 atoms, 64 k-points, cell with vacuum) on 16 vCPUs, summing to 12 min.", "r²SCAN+rVV10 single point with band energies, 3 runs (cell with vacuum): from 86 s (60 atoms, 15 k-points, bands at 18 k-points) to 4.5 min (80 atoms, 6 k-points, bands at 17 k-points) on 16 vCPUs, summing to 9.2 min.", "r²SCAN+rVV10 single point with band energies (10 atoms, 45 k-points, bands at 1 k-point): 5 s on 4 vCPUs (AMD EPYC).", "HSE06 single point (10 atoms, 45 k-points): 12 s on 16 vCPUs (AMD EPYC).", "HSE06 single point, 3 runs (cell with vacuum): from 57 s (50 atoms, 2 k-points) to 3.2 min (50 atoms, 3 k-points) on 16 vCPUs, summing to 6.9 min.", "Together these used 11 vCPU-hours.", "These runs were for 5 cuts of its faces together."]}}